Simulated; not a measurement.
{"title": "On fluorinated wurtzite ZnO(10-10), with 11.9 F per nm², B(CH₃)₃ hands one CH₃ to one Zn atom, and leaves with one of the surface's halogen atoms", "sort": "barrier of a ligand exchange", "process": "A model of a step in thermal atomic layer etching. Materials and reagents are varied systematically, so this pair needn't be a known or workable etch.", "equation": "F* + B(CH₃)₃ → CH₃* + BF(CH₃)₂", "notation": "A star marks what is bound to the surface. Each gas is the one written molecule, though some would condense or form dimers, as those of Al and Ga do strongly.", "surface": "fluorinated wurtzite ZnO(10-10), with 11.9 F per nm². The reacting atom is one of the top Zn atoms, chosen for its bonds to F. It starts with 4 F and 1 O as neighbours, of which no F is terminal. Only paths that hand the ligand to that atom were searched.", "series": [{"series": "On fluorides and fluorinated surfaces, B(CH₃)₃ hands one CH₃ to a metal atom, and leaves with one of the surface's halogen atoms", "what_changes": "the surface", "here": "fluorinated wurtzite ZnO(10-10), with 11.9 F per nm²"}, {"series": "On fluorinated wurtzite ZnO(10-10), with 11.9 F per nm², a reagent hands one CH₃ to one Zn atom, and leaves with one of the surface's halogen atoms", "what_changes": "the reagent", "here": "B(CH₃)₃"}, {"series": "On fluorinated wurtzite ZnO(10-10), with 11.9 F per nm², M(CH₃)₃ hands one CH₃ to one Zn atom, and leaves with one of the surface's halogen atoms", "what_changes": "the central atom M", "here": "B"}, {"series": "On fluorinated wurtzite ZnO(10-10), with 11.9 F per nm², BL₃ hands one L to one Zn atom, and leaves with one of the surface's halogen atoms", "what_changes": "the ligand L", "here": "CH₃"}], "method": {"slab": "The slab was cut from the bulk crystal, with 4 bilayers, of which the lowest 2 are held. Some of the top layer's O were each exchanged for two F, at places that were sought with the learned potential PET-MAD and ranked in r²SCAN+rVV10. That layer is an oxyfluoride, with about a quarter of the F below the surface. Its back has the same ending, which is held too. For this record DFT relaxed all but the 72 held atoms of the slab's 144 (Zn₆₄O₄₈F₃₂), in a periodic cell of 12.23 by 12.23 Å at 116° (1.34 nm²) that is 30 Å high.", "dft": "Plane-wave PAW DFT, with a cutoff of 570 eV (around which the plane waves fade out), the Γ point alone, Gaussian smearing of 0.02 eV and a dipole correction. Each gas is one molecule in a box, at the same cutoff. Structures were converged on r²SCAN+rVV10's own forces, to 0.03 eV/Å unless a doubt says otherwise, by our optimiser, in which a learned potential only chooses the next point. Each energy is then a single point with a search for lower electronic states, magnetic ones included. The values in HSE06-D3(BJ), rev-vdW-DF2, RPBE and ωB97M-V are such single points on r²SCAN+rVV10's structures, and not those methods' own minima or saddles. RPBE has no dispersion term, so can put a state that dispersion binds, as it does a large adsorbed molecule, far too high. The values on a finer k-mesh are single points on the same structures.", "search": "Paths were searched with the potential PET-MAD (PET-MAD-S 1.6, learned from r²SCAN without spin), with D3(BJ) added. From 48 choices of reacting atoms it relaxed 198 poses with the bonds half made, tried to climb from 32 of them to saddles, and drove the bonds from 20 other starts, and found 49 paths, repeats included. The choices were of these sorts: B goes to a bridging F of the same Zn atom; B goes to a bridging F that isn't bonded to that Zn atom. 5 of the lowest paths were then tried in DFT. The record gives one that runs downhill from the gas if there is one, and otherwise the lowest, preferring those without side reactions. Each saddle has a negative curvature in DFT, and was followed down on both sides. A lower path, or another reaction altogether, may exist. Any barrier between the gas and the path's start wasn't searched for in DFT. Where a path's products lie above its saddle, it was ranked mostly by their energy in the potential. The chosen path began with the reagent's centre already on the anion, so DFT also sought the way there, by drawing that bond apart. The given path starts with the steps that it found. The potential also searched for deeper bound states, from about 30 starts in which the ligand had already passed.", "zero_point_terms": "They are harmonic, from the vibrations of 16 atoms at and around the reacting bonds, with all the others held. None is given for a value whose free molecule isn't wholly among those atoms.", "warnings": "The optimiser's points go through the program's interface for dynamics, which can warn of a trajectory's energy whenever the search jumps to an unrelated structure. A real change of electronic state at a given structure shows against its single point, and is then listed as a doubt."}, "known_errors": ["This sort missed our check against the temperatures at which chlorosilanes begin to exchange Cl for F on fluoride powders, which tests only an order. Over 14 cases, the path's highest point over the free reagent in r²SCAN+rVV10 put 16 of 22 like pairs (73%) in the measured order, where the mark was 75% and chance gives 50%. No other reagent or sort of surface was tested. Si(CH₃)₄, which doesn't react, lay above SiCl₄ on 5 of the 5 fluorides that have both values, where the mark was 5 of 6. No single step's measured barrier was found.", "A search with twice the effort and another seed led DFT to a highest saddle or a product over 0.1 eV lower in 8 of 28 repeated cases (by up to 1.19 eV), and to another sort of outcome in 3. On bare oxides alone, it found a lower one in 4 of 7. A finer k-mesh changed 14 cases' energies by 0.003 eV on average (0.4% of their mean size), and by at most 0.01.", "Molecules and crystals passed our check of the changes between like cases, against measured or tabulated enthalpies, which include the vibrations that these energies lack. r²SCAN+rVV10's mean errors, with their shares of the enthalpies' mean size, were 0.17 eV (5%) for 19 sublimations of halides, 0.10 eV (9%) for 13 gaseous dimers and adducts, 0.31 eV (33%) for 9 gas reactions that each exchange two to four F for Cl (half of it from InF₃ alone) and 0.33 eV (35%) for 4 reactions that form gaseous acetylacetonates. In the first two groups its values mostly lie above the enthalpies. On r²SCAN+rVV10's structures the four shares were 4, 8, 50 and 52% in HSE06-D3(BJ); 11, 10, 39 and 46% in rev-vdW-DF2; 43, 42, 41 and 53% in RPBE; 4, 5, 35 and 24% in ωB97M-V.", "Energies are electronic ones, extrapolated to no smearing, with no zero-point, thermal or entropy terms and no spin–orbit coupling. They hold for this slab and coverage, and the slab's size wasn't varied for this case."], "doubts": ["Some of these results are doubtful; see the notes after them."], "reacting_bonds": {"site_and_mechanism": "B goes to a bridging F of the same Zn atom", "bonds_to_form": ["C150–Zn131", "B145–F144"], "bonds_to_break": ["B145–C150"], "bonds_free_to_break_or_stay": ["F144–Zn131", "F144–Zn133"]}, "outcome": "Two saddles were found on the path. Off this path, a larger rise is the leaving molecule's desorption (with any later settling of the surface), after the exchange, from the most strongly bound state that a separate search found.", "values": [{"quantity": "barrier", "definition": "The energy of saddle 2 less that of the path's start. It's the path's largest rise from a minimum to a later saddle.", "eV": {"r²SCAN+rVV10": 0.61, "HSE06-D3(BJ)": 0.64, "rev-vdW-DF2": 0.62, "RPBE": 0.81, "ωB97M-V": 0.65, "r²SCAN+rVV10 on a finer k-mesh": 0.62}, "agreement": "The slab's 4 methods with dispersion span 0.04 eV, or 7% of r²SCAN+rVV10's value.", "zero_point_term_to_add_eV": {"r²SCAN+rVV10": -0.03}}, {"quantity": "saddle's energy from the gas", "definition": "The energy of saddle 2 less that of the reactants apart. It's negative where the saddle lies below the gas's level.", "eV": {"r²SCAN+rVV10": 0.11, "HSE06-D3(BJ)": 0.22, "rev-vdW-DF2": 0.29, "RPBE": 1.29, "ωB97M-V": 0.17, "r²SCAN+rVV10 on a finer k-mesh": 0.11}, "agreement": "The slab's 4 methods with dispersion agree on the sign, and span 0.18 eV, or 164% of r²SCAN+rVV10's value. RPBE, without dispersion, has the same sign as r²SCAN+rVV10."}, {"quantity": "reverse barrier", "definition": "The energy of saddle 2 less that of the path's end. It's the largest such rise on the way back from the path's end.", "eV": {"r²SCAN+rVV10": 0.74, "HSE06-D3(BJ)": 0.76, "rev-vdW-DF2": 0.81, "RPBE": 0.95, "ωB97M-V": 0.81, "r²SCAN+rVV10 on a finer k-mesh": 0.74}, "agreement": "The slab's 4 methods with dispersion span 0.07 eV, or 9% of r²SCAN+rVV10's value.", "zero_point_term_to_add_eV": {"r²SCAN+rVV10": 0.01}}, {"quantity": "largest rise", "definition": "Each method's own largest rise from one state to a later one, between the reactants and the products, among the path's states that it calculated. In r²SCAN+rVV10 it's from the path's end to the products apart.", "eV": {"r²SCAN+rVV10": 0.62, "HSE06-D3(BJ)": 0.64, "rev-vdW-DF2": 0.62, "RPBE": 1.29, "ωB97M-V": 0.65, "r²SCAN+rVV10 on a finer k-mesh": 0.62}, "agreement": "The slab's 4 methods with dispersion span 0.03 eV, or 5% of r²SCAN+rVV10's value."}, {"quantity": "adsorption energy", "definition": "The energy of the path's start less that of the reactants apart. It's negative where the gas binds, before it reacts. Only places near the reacting sites were searched.", "eV": {"r²SCAN+rVV10": -0.51, "HSE06-D3(BJ)": -0.41, "rev-vdW-DF2": -0.33, "RPBE": 0.48, "ωB97M-V": -0.48, "r²SCAN+rVV10 on a finer k-mesh": -0.51}, "agreement": "The slab's 4 methods with dispersion agree on the sign, and span 0.18 eV, or 35% of r²SCAN+rVV10's value. RPBE, without dispersion, has the opposite sign to r²SCAN+rVV10."}, {"quantity": "reaction energy", "definition": "The energy of the products apart less that of the reactants apart. It's negative where the step releases energy. The surface after was relaxed from this path's end, and may not be in its lowest form.", "eV": {"r²SCAN+rVV10": -0.02, "HSE06-D3(BJ)": -0.05, "rev-vdW-DF2": -0.12, "RPBE": -0.08, "ωB97M-V": -0.02, "r²SCAN+rVV10 on a finer k-mesh": -0.01}, "agreement": "The slab's 4 methods with dispersion agree on the sign, and span 0.10 eV."}, {"quantity": "reaction energy before anything leaves", "definition": "The energy of the path's end less that of the reactants apart.", "eV": {"r²SCAN+rVV10": -0.64, "HSE06-D3(BJ)": -0.53, "rev-vdW-DF2": -0.52, "RPBE": 0.34, "ωB97M-V": -0.64, "r²SCAN+rVV10 on a finer k-mesh": -0.63}, "agreement": "The slab's 4 methods with dispersion agree on the sign, and span 0.12 eV, or 19% of r²SCAN+rVV10's value. RPBE, without dispersion, has the opposite sign to r²SCAN+rVV10."}, {"quantity": "desorption energy of what leaves", "definition": "The energy of the products apart less that of the path's end. It includes the surface's relaxation afterwards, and no barrier to it was searched for.", "eV": {"r²SCAN+rVV10": 0.62, "HSE06-D3(BJ)": 0.48, "rev-vdW-DF2": 0.4, "RPBE": -0.41, "ωB97M-V": 0.62, "r²SCAN+rVV10 on a finer k-mesh": 0.62}, "agreement": "The slab's 4 methods with dispersion agree on the sign, and span 0.22 eV, or 35% of r²SCAN+rVV10's value. RPBE, without dispersion, has the opposite sign to r²SCAN+rVV10."}, {"quantity": "reaction energy once the surface has settled", "definition": "The same equation's energy, with the surface after in the lowest form that a separate search found for the ligand on that atom. It was relaxed by DFT, at a cutoff of 570 eV throughout, and no path to it was calculated. This record's doubts don't cover that form. In that form the metal atom has moved by 4.5 Å, and the value includes that. In that form, 1 of the surface's own O has changed site. That state's energy includes this, on which the methods can differ much.", "eV": {"r²SCAN+rVV10": -0.36, "rev-vdW-DF2": -0.44, "RPBE": -0.45, "HSE06-D3(BJ)": -0.31}, "agreement": "The slab's 3 methods with dispersion agree on the sign, and span 0.13 eV, or 36% of r²SCAN+rVV10's value. RPBE, without dispersion, has the same sign as r²SCAN+rVV10."}, {"quantity": "energy of the deepest bound state that a separate search found", "definition": "From the reactants apart. The potential proposed it, and DFT relaxed it. The way into it wasn't calculated. In it the exchange is done, and the molecule that is to leave is still adsorbed. It has the bonds Zn131–C154 2.11, Zn132–F144 2.10, Zn133–C154 2.15, F142–B145 1.61, F144–B145 1.49, B145–C146 1.58 and B145–C150 1.57 Å.", "eV": {"r²SCAN+rVV10": -0.81, "HSE06-D3(BJ)": -0.67, "rev-vdW-DF2": -0.61, "RPBE": 0.4, "ωB97M-V": -0.76, "r²SCAN+rVV10 on a finer k-mesh": -0.79}, "agreement": "The slab's 4 methods with dispersion agree on the sign, and span 0.20 eV, or 25% of r²SCAN+rVV10's value. RPBE, without dispersion, has the opposite sign to r²SCAN+rVV10."}, {"quantity": "rise from that state", "definition": "The energy of the leaving gas and the surface after the step, less that state's. It is the leaving molecule's desorption (with any later settling of the surface), after the exchange, from the most strongly bound state that a separate search found. It matters only if the molecule reaches that state. The other values count from the path's own states.", "eV": {"r²SCAN+rVV10": 0.79, "HSE06-D3(BJ)": 0.62, "rev-vdW-DF2": 0.49, "RPBE": -0.47, "ωB97M-V": 0.74, "r²SCAN+rVV10 on a finer k-mesh": 0.79}, "agreement": "The slab's 4 methods with dispersion span 0.30 eV, or 38% of r²SCAN+rVV10's value. RPBE, without dispersion, has the opposite sign to r²SCAN+rVV10."}], "rate_constants": {"about": "log₁₀ of rates in s⁻¹ over one saddle at one site, by harmonic transition-state theory. Each takes its method's energies, and r²SCAN+rVV10's quantum vibrations of the atoms that the zero-point terms cover, with those under 50 cm⁻¹ raised to that. The spread is that of the methods with dispersion. It isn't the whole error, since tunnelling, other paths, anharmonic motion and the other atoms' entropy are left out. None is given where a barrier is too low for the theory, or from a molecule that the method binds by under 3kT. They haven't been checked against measurements, and aren't rates of growth or etching.", "tables": [{"of": "From the path's start over saddle 2. The molecule can desorb instead, so this doesn't rank gases by how readily they react.", "rates": [{"celsius": 150, "log10_per_second": {"r²SCAN+rVV10": 5.8, "HSE06-D3(BJ)": 5.5, "rev-vdW-DF2": 5.8, "RPBE": null, "ωB97M-V": 5.4}, "spread_in_decades": 0.4}, {"celsius": 250, "log10_per_second": {"r²SCAN+rVV10": 7.2, "HSE06-D3(BJ)": 7.0, "rev-vdW-DF2": 7.1, "RPBE": null, "ωB97M-V": 6.8}, "spread_in_decades": 0.4}, {"celsius": 350, "log10_per_second": {"r²SCAN+rVV10": 8.1, "HSE06-D3(BJ)": 7.9, "rev-vdW-DF2": 8.1, "RPBE": null, "ωB97M-V": 7.8}, "spread_in_decades": 0.3}]}, {"of": "Backwards from the path's end over saddle 2. The molecule can desorb instead, so this doesn't rank gases by how readily they react.", "rates": [{"celsius": 150, "log10_per_second": {"r²SCAN+rVV10": 3.2, "HSE06-D3(BJ)": 3.0, "rev-vdW-DF2": 2.3, "RPBE": null, "ωB97M-V": 2.3}, "spread_in_decades": 0.9}, {"celsius": 250, "log10_per_second": {"r²SCAN+rVV10": 4.9, "HSE06-D3(BJ)": 4.7, "rev-vdW-DF2": 4.2, "RPBE": null, "ωB97M-V": 4.2}, "spread_in_decades": 0.7}, {"celsius": 350, "log10_per_second": {"r²SCAN+rVV10": 6.0, "HSE06-D3(BJ)": 5.9, "rev-vdW-DF2": 5.4, "RPBE": null, "ωB97M-V": 5.4}, "spread_in_decades": 0.6}]}]}, "states": {"about": "All of these are r²SCAN+rVV10's, unless a key names another method. An atom's number is its place in the cell, and a bonded neighbour is any atom within about 1.3 times the sum of the covalent radii, which at a saddle can be a mere contact. Energies count from the surface before the step, with any arriving gas far away. An imaginary wavenumber is from DFT's curvature along a direction that the optimiser's model gave, so its size is a lower limit. Stiff vibrations are the harmonic ones above 1300 cm⁻¹, of the atoms around the reacting bonds alone. A slab's gap and edges are those of the whole thin slab at its k-points, surface states and underside included, so they aren't the material's own. Where a molecule has no bound empty level, its LUMO is a state of its box. The dipole is the whole cell's, and is positive where its positive end is on top.", "in_order": [{"state": "the surface before the step", "is": "a minimum", "lengths_Å": {"F144–Zn131": 1.94, "F144–Zn133": 1.94}, "bonded_neighbours_Å": {"Zn131": "F139 1.92, F144 1.94, F122 2.08, F107 2.23, O117 2.01", "Zn133": "O125 1.90, O117 2.09, F144 1.94, F138 1.95", "F144": "Zn131 1.94, Zn133 1.94"}, "bader_charges_e": {"Zn131": 1.46, "Zn133": 1.41, "F144": -0.74}, "gap_eV": {"r²SCAN+rVV10": 1.79, "HSE06-D3(BJ)": 3.08}, "band_edges_from_the_vacuum_eV": {"r²SCAN+rVV10": {"highest_filled": -7.93, "lowest_empty": -6.14}, "HSE06-D3(BJ)": {"highest_filled": -8.88, "lowest_empty": -5.8}}, "dipole_e_Å": -0.04}, {"state": "the arriving gas", "is": "a molecule of BC₃H₉", "lengths_Å": {"B145–C150": 1.57}, "stiff_vibrations_per_cm": [1315, 1450, 1465, 3000, 3055, 3098], "bonded_neighbours_Å": {"B145": "C154 1.57, C146 1.57, C150 1.57", "C150": "H153 1.09, H151 1.09, H152 1.10, B145 1.57"}, "bader_charges_e": {"B145": 2.08, "C150": -0.67}, "homo_lumo_gap_eV": {"r²SCAN+rVV10": 6.66, "HSE06-D3(BJ)": 7.56}}, {"state": "the path's start", "is": "a minimum", "energy_eV": -0.51, "lengths_Å": {"C150–Zn131": 3.51, "B145–F144": 2.39, "B145–C150": 1.58, "F144–Zn131": 1.95, "F144–Zn133": 1.96}, "stiff_vibrations_per_cm": [1430, 1450, 2968, 3039, 3074], "bonded_neighbours_Å": {"Zn131": "F139 1.92, F144 1.95, F122 2.05, F107 2.19, O117 2.01", "Zn133": "O125 1.90, O117 2.08, F138 1.95, F144 1.96", "F144": "Zn131 1.95, Zn133 1.96", "B145": "C146 1.57, C154 1.57, C150 1.58", "C150": "H153 1.09, H152 1.10, H151 1.10, B145 1.58"}, "bader_charges_e": {"Zn131": 1.46, "Zn133": 1.41, "F144": -0.75, "B145": 2.08, "C150": -0.63, "sum over the atoms from the gas": 0.03}, "gap_eV": {"r²SCAN+rVV10": 1.65, "HSE06-D3(BJ)": 2.67}, "dipole_e_Å": 0.1}, {"state": "saddle 1", "is": "a saddle", "energy_eV": -0.04, "lengths_Å": {"C150–Zn131": 2.27, "B145–F144": 1.65, "B145–C150": 1.67, "F144–Zn131": 2.38, "F144–Zn133": 1.94}, "angles_deg": {"B145–C150–Zn131": 80, "F144–Zn131–C150": 69, "C150–B145–F144": 105, "Zn131–F144–B145": 77, "Zn133–F144–B145": 132}, "imaginary_wavenumber_per_cm": 46, "stiff_vibrations_per_cm": [1332, 1427, 1499, 2890, 3028, 3081], "bonded_neighbours_Å": {"Zn131": "F139 1.91, F122 2.20, O117 1.94, C150 2.27", "Zn133": "O125 1.89, O117 2.21, F144 1.94, F138 2.00, F106 2.16", "F144": "B145 1.65, Zn133 1.94", "B145": "C154 1.59, C146 1.60, C150 1.67, F144 1.65", "C150": "H151 1.09, H152 1.10, H153 1.11, B145 1.67, Zn131 2.27"}, "bader_charges_e": {"Zn131": 1.39, "Zn133": 1.42, "F144": -0.8, "B145": 2.06, "C150": -0.67}, "gap_eV": {"r²SCAN+rVV10": 1.57, "HSE06-D3(BJ)": 2.6}, "dipole_e_Å": 0.11, "other_bonds_since_the_reactants": "F106–Zn133 and F107–Zn136 formed, and F106–Zn130 and F107–Zn131 parted"}, {"state": "intermediate 1", "is": "a minimum", "energy_eV": -0.11, "lengths_Å": {"C150–Zn131": 2.28, "B145–F144": 1.56, "B145–C150": 1.67, "F144–Zn131": 2.79, "F144–Zn133": 1.94}, "other_bonds_since_the_reactants": "F106–Zn133, Zn131–B145 and Zn131–C146 formed, and F106–Zn130 and F107–Zn131 parted"}, {"state": "saddle 2", "is": "a saddle", "energy_eV": 0.11, "lengths_Å": {"C150–Zn131": 2.03, "B145–F144": 1.46, "B145–C150": 2.12, "F144–Zn131": 2.77, "F144–Zn133": 2.01}, "angles_deg": {"B145–C150–Zn131": 77, "F144–Zn131–C150": 70, "C150–B145–F144": 102, "Zn131–F144–B145": 68, "Zn133–F144–B145": 131}, "imaginary_wavenumber_per_cm": 259, "stiff_vibrations_per_cm": [1437, 1451, 2947, 3082, 3150], "bonded_neighbours_Å": {"Zn131": "F139 1.93, F122 2.20, O117 2.01, C150 2.03", "Zn133": "O125 1.89, O117 2.11, F138 2.01, F144 2.01, F106 2.16", "F144": "B145 1.46, Zn133 2.01", "B145": "F144 1.46, C154 1.57, C146 1.58", "C150": "H152 1.09, H151 1.09, H153 1.10, Zn131 2.03"}, "bader_charges_e": {"Zn131": 1.27, "Zn133": 1.42, "F144": -0.85, "B145": 2.07, "C150": -0.5}, "gap_eV": {"r²SCAN+rVV10": 1.69, "HSE06-D3(BJ)": 2.67}, "dipole_e_Å": 0.3, "other_bonds_since_the_reactants": "F106–Zn133 and F107–Zn136 formed, and F106–Zn130 and F107–Zn131 parted"}, {"state": "the path's end", "is": "a minimum", "energy_eV": -0.64, "lengths_Å": {"C150–Zn131": 2.09, "B145–F144": 1.38, "B145–C150": 3.64, "F144–Zn131": 2.58, "F144–Zn133": 3.39}, "stiff_vibrations_per_cm": [1304, 1440, 1447, 2982, 3031, 3117], "bonded_neighbours_Å": {"Zn131": "F139 1.92, F122 2.15, O117 2.03, C150 2.09", "Zn133": "O125 1.90, O117 2.11, F138 2.00, C150 2.16", "F144": "B145 1.38", "B145": "F144 1.38, C146 1.56, C154 1.56", "C150": "H153 1.09, H152 1.10, H151 1.10, Zn131 2.09, Zn133 2.16"}, "bader_charges_e": {"Zn131": 1.3, "Zn133": 1.29, "F144": -0.87, "B145": 2.21, "C150": -0.49}, "gap_eV": {"r²SCAN+rVV10": 1.77, "HSE06-D3(BJ)": 2.88}, "dipole_e_Å": 0.58, "other_bonds_since_the_reactants": "Zn133–C150 formed, and F107–Zn131 parted"}, {"state": "the surface after the step", "is": "a minimum", "lengths_Å": {"C150–Zn131": 2.13}, "stiff_vibrations_per_cm": [1431, 1443, 2970, 3027, 3113], "bonded_neighbours_Å": {"Zn131": "F139 1.95, F122 2.09, O117 2.01, C150 2.13", "Zn133": "O125 1.90, O117 2.10, F138 2.01, C150 2.13", "C150": "H153 1.09, H152 1.10, H151 1.10, Zn131 2.13, Zn133 2.13"}, "bader_charges_e": {"Zn131": 1.32, "Zn133": 1.28, "C150": -0.52}, "gap_eV": {"r²SCAN+rVV10": 1.69, "HSE06-D3(BJ)": 2.77}, "band_edges_from_the_vacuum_eV": {"r²SCAN+rVV10": {"highest_filled": -7.32, "lowest_empty": -5.63}, "HSE06-D3(BJ)": {"highest_filled": -8.08, "lowest_empty": -5.31}}, "dipole_e_Å": 0.33, "other_bonds_since_the_reactants": "Zn133–C150 formed"}, {"state": "the leaving gas", "is": "a molecule of BC₂H₆F", "lengths_Å": {"B145–F144": 1.34}, "stiff_vibrations_per_cm": [1310], "bonded_neighbours_Å": {"F144": "B145 1.34", "B145": "F144 1.34, C154 1.56, C146 1.56"}, "bader_charges_e": {"F144": -0.85, "B145": 2.21}, "homo_lumo_gap_eV": {"r²SCAN+rVV10": 6.97, "HSE06-D3(BJ)": 7.8}}]}, "structures": {"about": "Positions in Å of the reacting groups and the atoms that hold them, with the vacuum along +z. The minima and saddles are r²SCAN+rVV10's. The slab is periodic in its plane, so two bonded atoms may be printed a cell apart.", "the path's start": "F106 2.31 10.27 15.84; F107 -1.09 4.79 15.82; O117 0.61 7.15 16.27; F122 1.78 4.52 16.70; O125 3.62 7.19 17.04; Zn131 0.17 5.57 17.43; Zn133 1.97 7.91 17.65; F138 2.50 9.68 18.27; F139 -0.90 4.20 18.26; F144 0.98 6.68 18.81; B145 2.30 5.60 20.49; C146 1.12 5.52 21.51; H147 0.78 6.49 21.88; H148 0.26 4.96 21.14; H149 1.48 4.96 22.39; C150 2.63 4.32 19.61; H151 3.22 4.59 18.72; H152 3.27 3.67 20.21; H153 1.76 3.73 19.31; C154 3.33 6.78 20.53; H155 3.96 6.88 19.64; H156 2.88 7.75 20.76; H157 4.03 6.58 21.36", "saddle 1": "F106 2.05 9.85 15.86; F107 -1.35 4.33 15.80; O117 0.60 7.07 16.31; F122 1.93 4.54 16.87; O125 3.60 7.31 17.04; Zn131 0.41 5.84 17.80; Zn133 2.05 8.33 17.40; F138 2.75 9.96 18.32; F139 -0.80 4.42 18.22; F144 0.67 8.02 18.72; B145 0.61 7.05 20.07; C146 -0.96 6.76 20.17; H147 -1.48 7.67 20.50; H148 -1.47 6.44 19.25; H149 -1.17 5.97 20.89; C150 1.62 5.78 19.72; H151 2.64 6.09 19.44; H152 1.70 5.35 20.72; H153 1.40 4.83 19.17; C154 1.25 7.95 21.21; H155 2.31 8.16 21.05; H156 0.73 8.91 21.29; H157 1.17 7.46 22.18", "saddle 2": "F106 2.04 9.87 15.86; F107 -1.37 4.31 15.80; O117 0.63 7.11 16.39; F122 1.97 4.50 16.83; O125 3.61 7.30 17.04; Zn131 0.57 5.81 17.92; Zn133 2.05 8.32 17.37; F138 2.83 9.92 18.30; F139 -0.74 4.42 18.21; F144 0.69 8.42 18.85; B145 0.36 7.48 19.91; C146 -1.14 6.98 19.80; H147 -1.77 7.81 20.14; H148 -1.51 6.72 18.81; H149 -1.34 6.12 20.44; C150 1.76 5.91 19.57; H151 2.64 6.54 19.64; H152 1.44 5.61 20.57; H153 2.12 4.96 19.15; C154 0.93 7.98 21.29; H155 2.00 8.23 21.25; H156 0.40 8.90 21.54; H157 0.77 7.28 22.11", "the path's end": "F106 2.33 10.28 15.83; F107 -1.27 4.42 15.84; O117 0.63 7.11 16.34; F122 1.97 4.47 16.94; O125 3.70 7.18 17.05; Zn131 0.50 5.75 17.85; Zn133 2.05 7.84 17.72; F138 2.60 9.68 18.25; F139 -0.72 4.33 18.29; F144 -1.16 7.51 18.76; B145 -1.70 8.07 19.91; C146 -2.74 7.18 20.64; H147 -3.39 7.76 21.30; H148 -3.36 6.60 19.96; H149 -2.21 6.46 21.27; C150 1.59 6.58 19.42; H151 1.71 7.58 19.87; H152 0.81 6.15 20.06; H153 2.51 6.02 19.60; C154 -0.94 9.31 20.47; H155 -0.21 8.97 21.21; H156 -0.40 9.86 19.70; H157 -1.61 10.00 20.99", "the deeper bound state": "O117 0.62 7.14 16.24; F122 1.77 4.53 16.73; O125 3.61 7.18 17.07; Zn131 0.31 5.67 17.60; Zn132 4.54 2.85 17.45; Zn133 1.93 7.78 17.73; F138 2.53 9.64 18.22; F139 -0.85 4.24 18.25; F142 5.75 3.92 18.94; F144 3.48 4.14 18.72; B145 4.48 4.35 19.81; C146 4.62 5.89 20.14; H147 4.61 6.53 19.26; H148 3.79 6.22 20.78; H149 5.54 6.09 20.70; C150 4.32 3.26 20.94; H151 3.38 3.41 21.48; H152 4.31 2.24 20.55; H153 5.13 3.34 21.67; C154 0.95 6.71 19.31; H155 -0.08 6.73 19.69; H156 1.50 5.90 19.80; H157 1.36 7.64 19.75"}, "notes_on_the_results": {"doubts": ["This path leaves the surface 0.34 eV above its lowest form, so its reaction energy, and any rise to its products, overstate what the exchange has to cost once the metal atom can move."]}, "run_times": ["search for a molecule's low forms with the learned potential OrbMol-v2, 2 runs (10 to 13 atoms): 18 to 21 s each on 8 vCPUs (AMD EPYC).", "search for the step's paths with the learned potential PET-MAD and D3(BJ) (157 atoms): 1,992 s on 16 vCPUs (AMD EPYC).", "r²SCAN+rVV10 relaxation, with the learned potential PET-MAD choosing the steps, 14 runs (144 to 157 atoms): 44 to 222 s each on 16 vCPUs (AMD EPYC, AMD EPYC 9755, Intel Xeon).", "r²SCAN+rVV10 single point, with a search for lower electronic states, 23 runs (144 to 157 atoms): 89 to 1,323 s each on 16 vCPUs (AMD EPYC, AMD EPYC 9755, Intel Xeon).", "r²SCAN+rVV10 relaxation of a molecule in the DFT code, with the learned potential PET-MAD choosing the steps, 3 runs (10 to 13 atoms): 72 to 85 s each on 8 vCPUs (AMD EPYC, Intel Xeon).", "r²SCAN+rVV10 single point of a molecule in the DFT code, with a search for lower electronic states, 9 runs (10 to 13 atoms): 29 to 62 s each on 8 vCPUs (AMD EPYC, Intel Xeon).", "r²SCAN+rVV10 search for saddles and their ends in the DFT code, with the learned potential PET-MAD choosing the steps, 2 runs (157 atoms): 1,406 to 1,503 s each on 16 vCPUs (AMD EPYC, AMD EPYC 9755).", "rev-vdW-DF2 single point of a molecule in the DFT code, with a search for lower electronic states, 4 runs (10 to 13 atoms): 19 to 44 s each on 8 vCPUs (AMD EPYC).", "RPBE single point of a molecule in the DFT code, with a search for lower electronic states, 4 runs (10 to 13 atoms): 9 to 26 s each on 8 vCPUs (AMD EPYC).", "HSE06-D3(BJ) single point of a molecule in the DFT code, with a search for lower electronic states, 4 runs (10 to 13 atoms): 22 to 54 s each on 8 vCPUs (AMD EPYC).", "ωB97M-V single point of a molecule in the DFT code, with a search for lower electronic states, 2 runs (10 to 13 atoms): 58 to 81 s each on 8 vCPUs (AMD EPYC).", "rev-vdW-DF2 single point, with a search for lower electronic states, 4 runs (144 to 157 atoms): 48 to 89 s each on 16 vCPUs (AMD EPYC).", "RPBE single point, with a search for lower electronic states, 4 runs (144 to 157 atoms): 33 to 99 s each on 16 vCPUs (AMD EPYC, Intel Xeon).", "HSE06-D3(BJ) single point, with a search for lower electronic states, 3 runs (144 to 157 atoms): 15 to 26 s each on one H100.", "ωB97M-V single point, with a search for lower electronic states, 2 runs (144 to 157 atoms): 29 to 38 s each on one H100.", "rev-vdW-DF2 single points on 5 structures in the DFT code, with a search for lower electronic states (157 atoms): 346 s on 16 vCPUs (AMD EPYC).", "RPBE single points on 5 structures in the DFT code, with a search for lower electronic states (157 atoms): 851 s on 16 vCPUs (Intel Xeon).", "HSE06-D3(BJ) single points on 5 structures in the DFT code, with a search for lower electronic states (157 atoms): 4,823 s on 16 vCPUs (Intel Xeon).", "ωB97M-V single points on 5 structures in the DFT code, with a search for lower electronic states (157 atoms): 11,421 s on 16 vCPUs (Intel Xeon).", "r²SCAN+rVV10 single points on 5 structures in the DFT code, with a search for lower electronic states (157 atoms): 1,428 s on 16 vCPUs (AMD EPYC).", "r²SCAN+rVV10 force constants by finite differences in the DFT code, 6 runs (144 to 157 atoms): 589 to 7,741 s each on 16 vCPUs (AMD EPYC, Intel Xeon).", "r²SCAN+rVV10 force constants by finite differences in the DFT code, 2 runs (10 to 13 atoms): 139 to 253 s each on 8 vCPUs (AMD EPYC).", "search for bound states with the learned potential PET-MAD and D3(BJ) (157 atoms): 320 s on 16 vCPUs (Intel Xeon).", "search for low forms with the learned potential PET-MAD and D3(BJ), 4 runs (141 to 147 atoms): 1,595 to 4,819 s each on 16 vCPUs (AMD EPYC).", "search for low forms with the learned potential PET-MAD and D3(BJ) (144 atoms): 1,918 s on 32 vCPUs (AMD EPYC).", "HSE06-D3(BJ) single point, with a search for lower electronic states (144 atoms): 15 s on one H200.", "ωB97M-V single point, with a search for lower electronic states (144 atoms): 29 s on one H200.", "r²SCAN+rVV10 relaxation of a molecule in the DFT code, with the learned potential OrbMol-v2 choosing the steps, 2 runs (10 to 13 atoms): 19 to 30 s each on 16 vCPUs (AMD EPYC).", "a run of the DFT code that needed more memory, 2 runs (10 to 13 atoms): 47 to 98 s each on 8 vCPUs (AMD EPYC).", "ωB97M-V single point of a molecule in the DFT code, with a search for lower electronic states, 2 runs (10 to 13 atoms): 16 to 26 s each on one H200."]}